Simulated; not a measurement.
{"film": "amorphous In–Ga oxide (In:Ga = 1:5)", "defect": "an oxygen vacancy", "method": "Plane-wave PAW DFT in VASP 6.6.1, with the potentials In_d, Ga_d_GW, Zn, O and H, at 450 eV, in a periodic amorphous cell of about 72 metal atoms, made self-consistent at the one k-point (¼, ¼, ¼). Each run begins with a rough one in PBEsol, which in a charged cell gives a BRMIX warning, as it starts from neutral atoms. Every run is a single point at a structure that r²SCAN relaxed in our DFT code, in a cell that a learned potential had quenched. A defect's structure is a minimum from a search about one site. It needn't be the lowest there, nor its charge the stable one. The cell has one defect for about 100 O, and a uniform background cancels any charge. Its O are matched to the perfect film's by the least movement, which also names any vacant site, and a distance from the defect is from the nearest of that site and its H. The O K edge is the absorption of X-rays by one O's 1s electron, in the dipole approximation, as the mean of three polarisations. The cell is made self-consistent, without spin, with a whole 1s electron or half of one taken from that O and from the cell, in the meta-GGA r²SCAN or LAK. With that density held, the empty levels are found at four special k-points. A line's energy is its level, plus the cost in total energy of the whole hole in the same functional, plus one constant for each method, which puts crystalline ZnO's highest peak at 537.6 eV, the median of seven published spectra, which span 1.1 eV. Lines are Gaussians, 1 eV wide at half height, and there are no vibrations or excitations of a second electron. Everything is for 528 to 548 eV. The edge is where the cross-section first reaches 0.25 Mb, the mean energy is weighted by it, and a peak is a maximum that stands out by 3% of the highest. An initial-state shift is the depth of r²SCAN's 1s level with no hole, less the mean in the perfect cell. For that, the levels of the half of the atoms that lie furthest from the defect are aligned with the perfect cell's. The O is the hydroxyl's, or at a vacancy the one within 4 Å whose level the vacancy changes most, up or down. It's compared with the O at the same site of the perfect film. A film's spectrum would be the mean over all its O. The initial-state shifts aren't corrected for the charged defect's periodic images or background. In, Ga and Zn count as bonded to O within 2.65, 2.35 and 2.5 Å, and to H within 2.45, 2.2 and 2.25, and H to O within 1.3.", "film's_making": "The film is modelled by 8 cubic, periodic and stoichiometric cells of 180 atoms, with no surface and no hydrogen of their own. A learned potential cooled each from a melt, at 10 K/ps from 1,900 to 700 K, at no pressure. r²SCAN relaxed the cells to zero pressure, though a cube keeps a shear stress of about 1 GPa, and aged them: it put a vacancy (neutral, and +2) or a proton at each O, or a hydride beside each metal atom, relaxed, undid that and relaxed again, and kept any form that was over 0.04 eV lower with no O–O or metal–metal bond. A wider search can still find lower ones. A sputtered or ALD film isn't made so, and its structure may differ.", "known_errors": "At three sites in r²SCAN with a whole hole, a 3×3×3 mesh in place of the four k-points changed the cross-section by 1% on average, and moved the edge and peaks by at most 0.1 eV, though a faint peak can come or go. No larger cell was tried, and no second code has repeated a spectrum.", "lab_check": "Six measured peaks of crystalline β-Ga₂O₃, In₂O₃ and Mg(OH)₂ were compared with our nearest ones. On the scale that we had fixed beforehand, from the highest peaks of ZnO and MgO, r²SCAN's with a whole hole were 1.0 eV off on average, or 30% of the peaks' spacing, which misses our bar of 15%. That matched different peaks of MgO, so after seeing the spectra we set the scale here on ZnO alone. On it the miss is 0.5 eV (15%) with a whole hole in either functional, which is no fresh test. Half a hole does as well on the oxides, but gives no separate first peak in the hydroxide. The heights weren't checked, and we found no measured spectrum of a film like these or of a defect.", "series": "O K edges: oxygen vacancies in amorphous In–Ga oxide (In:Ga = 1:5)", "cell": {"name": "cell 3, site 151", "atoms_with_no_defect": "In12 Ga60 O108", "side_Å": 13.06, "film's_density_g/cm³": 5.5}, "charge": "+2", "metals_about_the_vacant_site_in_the_perfect_film": "Ga3", "atoms_within_4_Å_of_the_defect_or_described_below,_by_their_numbers_in_this_cell,_xyz_in_Å": "the vacant site: 0.00 0.00 0.00; Ga 53: -0.52 -1.10 1.10; O 82: 1.19 -0.40 1.22; O 162: -0.63 -2.20 -0.29; Ga 29: 2.29 0.55 -0.05; O 138: -1.38 0.41 1.88; O 116: 1.46 2.01 -1.10; O 127: 2.41 -0.43 -1.63; Ga 33: -1.98 2.04 1.30; O 154: -2.90 1.28 -0.27; O 131: 2.14 2.00 1.31; O 151: -0.62 3.11 0.57; O 144: -0.89 1.26 -2.85; In 10: 1.27 0.81 2.95; Ga 59: 1.18 3.35 0.25; Ga 55: 0.92 1.99 -2.82; O 165: -1.40 -2.14 2.51; Ga 27: -2.42 1.93 -1.95; Ga 40: 0.26 -3.74 -0.70", "about_this_form": ["The film doesn't go back once this defect is undone, so its changes include a lasting rearrangement."], "O": "atom 165", "is": "the most changed O within 4 Å", "neighbours_(and_how_many_O_each_metal_has)": "Ga at 1.93 Å (5 O), Ga at 1.96 Å (4 O), In at 2.10 Å (6 O), In at 2.28 Å (6 O)", "from_the_defect_Å": 3.58, "in_the_perfect_film": "Ga at 1.91 Å (5 O), Ga at 2.02 Å (5 O), In at 2.05 Å (6 O), In at 2.23 Å (6 O)", "moved_from_there_Å": 0.34, "initial-state_shift_in_r²SCAN_eV": 0.39, "of_which_the_change_from_the_perfect_film_eV": 0.59, "absorption_in_the_perfect_film": {"cross-section_in_Mb_at_every_0.5_eV_from_528_eV": {"r²SCAN, whole hole": "0.00 0.00 0.00 0.00 0.00 0.00 0.01 0.04 0.10 0.23 0.49 0.80 1.01 1.07 0.89 0.69 0.60 0.64 0.71 0.73 0.73 0.69 0.72 0.83 0.90 0.81 0.72 0.73 0.68 0.52 0.40 0.34 0.31 0.28 0.25 0.26 0.29 0.31 0.31 0.30 0.30", "r²SCAN, half a hole": "0.00 0.00 0.00 0.00 0.00 0.01 0.03 0.06 0.13 0.25 0.46 0.71 0.92 0.99 0.90 0.75 0.67 0.68 0.74 0.84 0.84 0.83 0.86 0.96 1.03 0.97 0.92 0.93 0.88 0.71 0.58 0.49 0.42 0.35 0.32 0.34 0.35 0.35 0.34 0.33 0.35", "LAK, whole hole": "0.00 0.00 0.00 0.00 0.00 0.00 0.01 0.04 0.10 0.24 0.50 0.77 0.95 1.00 0.87 0.70 0.61 0.65 0.69 0.70 0.69 0.65 0.68 0.77 0.84 0.77 0.70 0.69 0.66 0.52 0.39 0.34 0.32 0.29 0.26 0.27 0.29 0.30 0.30 0.29 0.30"}, "peaks_in_eV_(and_Mb)": {"r²SCAN, whole hole": "534.4 (1.07), 537.8 (0.73), 539.9 (0.90)", "r²SCAN, half a hole": "534.4 (0.99), 540.0 (1.03)", "LAK, whole hole": "534.4 (1.00), 537.7 (0.70), 539.9 (0.84)"}, "edge_eV": {"r²SCAN, whole hole": 532.55, "r²SCAN, half a hole": 532.49, "LAK, whole hole": 532.51}, "mean_energy_eV": {"r²SCAN, whole hole": 538.85, "r²SCAN, half a hole": 539.2, "LAK, whole hole": 538.86}}, "absorption_with_the_defect": {"cross-section_in_Mb_at_every_0.5_eV_from_528_eV": {"r²SCAN, whole hole": "0.00 0.00 0.00 0.00 0.00 0.00 0.01 0.03 0.09 0.21 0.49 0.92 1.19 1.25 1.07 0.79 0.71 0.80 0.76 0.63 0.63 0.62 0.60 0.65 0.68 0.69 0.65 0.55 0.45 0.37 0.33 0.29 0.26 0.27 0.30 0.32 0.36 0.43 0.41 0.38 0.40", "r²SCAN, half a hole": "0.00 0.00 0.00 0.00 0.00 0.00 0.02 0.07 0.13 0.25 0.47 0.73 0.97 1.14 1.09 0.91 0.87 0.96 0.94 0.88 0.83 0.75 0.75 0.79 0.85 0.88 0.82 0.69 0.57 0.48 0.43 0.36 0.33 0.33 0.34 0.37 0.45 0.45 0.41 0.42 0.45", "LAK, whole hole": "0.00 0.00 0.00 0.00 0.00 0.00 0.01 0.04 0.09 0.23 0.53 0.91 1.13 1.17 1.05 0.83 0.74 0.77 0.68 0.58 0.58 0.58 0.57 0.61 0.65 0.67 0.63 0.53 0.43 0.36 0.32 0.29 0.26 0.28 0.30 0.32 0.38 0.42 0.38 0.37 0.40"}, "peaks_in_eV_(and_Mb)": {"r²SCAN, whole hole": "534.4 (1.25), 536.6 (0.81), 540.4 (0.69), 546.6 (0.44)", "r²SCAN, half a hole": "534.6 (1.15), 536.6 (0.97), 540.4 (0.88), 546.2 (0.46)", "LAK, whole hole": "534.4 (1.17), 536.5 (0.77), 540.5 (0.67), 546.4 (0.42)"}, "edge_eV": {"r²SCAN, whole hole": 532.6, "r²SCAN, half a hole": 532.5, "LAK, whole hole": 532.54}, "mean_energy_eV": {"r²SCAN, whole hole": 538.7, "r²SCAN, half a hole": 538.96, "LAK, whole hole": 538.69}}, "change_from_the_perfect_film_eV": {"edge": {"r²SCAN, whole hole": 0.04, "r²SCAN, half a hole": 0.02, "LAK, whole hole": 0.03}, "mean energy": {"r²SCAN, whole hole": -0.15, "r²SCAN, half a hole": -0.24, "LAK, whole hole": -0.17}}, "run_times": ["r²SCAN ground state, with core levels and field gradients, in VASP, 2 runs (179 to 180 atoms): 642 to 818 s each on 16 vCPUs (AMD EPYC, Intel Xeon).", "r²SCAN single point with a core hole, and its absorption at that density, in VASP, 2 runs (179 to 180 atoms): 3,015 to 3,243 s each on 16 vCPUs (AMD EPYC, Intel Xeon).", "r²SCAN single point with half a core hole, and its absorption at that density, in VASP, 2 runs (179 to 180 atoms): 2,125 to 2,412 s each on 16 vCPUs (AMD EPYC, Intel Xeon).", "LAK single point with a core hole, and its absorption at that density, in VASP, 2 runs (179 to 180 atoms): 2,231 to 2,649 s each on 16 vCPUs (AMD EPYC).", "LAK ground state, with core levels and field gradients, in VASP, 2 runs (179 to 180 atoms): 722 to 1,088 s each on 16 vCPUs (AMD EPYC)."]}